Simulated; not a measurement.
{"formula": "Sn5S2Br6", "space_group": "C2/m", "property": "Mössbauer parameters", "of": {"nucleus": "119Sn"}, "method": {"name": "r²SCAN+rVV10", "program": "dft", "known_error": "In our tests its isomer shifts missed 27 measured ones by 0.12 mm/s on average, and its splittings were typically a quarter off, and too large for tin(II)."}, "notes": ["The parameters are for atoms at rest. Velocities are for the γ ray of 23.87 keV. The splitting has the sign of eQVzz, for the excited level's tabulated quadrupole moment Q of −132 mb (Stone, IAEA, INDC(NDS)-0833, 2021). A site's number counts its element's sites in the structure's order.", "The isomer shift is against CaSnO₃ or SnO₂, from the density at the nucleus by a straight line that is fitted to the measured shifts of 27 sites. How well it ranks similar crystals hasn't been tested.", "Spin–orbit coupling is left out, which can move the gradients at and beside Sn. In our tests it moved some heavy elements' by next to nothing, and Bi's in Bi₂Se₃ by over half.", "The remaining notes are on the crystal's structure and ground state.", "The gap in r²SCAN+rVV10 is typically 20 to 30% too narrow, by our tests."], "values": {"sites": {"Sn1": {"isomer_shift_mm_per_s": 4.21, "quadrupole_splitting_mm_per_s": -0.34, "Vzz_1e21_V_per_m2": 4.1, "asymmetry": 0.21, "Vzz_axis": "towards a neighbouring Br"}, "Sn2": {"isomer_shift_mm_per_s": 3.55, "quadrupole_splitting_mm_per_s": 1.34, "Vzz_1e21_V_per_m2": -15.6, "asymmetry": 0.46, "Vzz_axis": "at 34° to its shortest bond (to S)"}, "Sn3": {"isomer_shift_mm_per_s": 3.96, "quadrupole_splitting_mm_per_s": 1.03, "Vzz_1e21_V_per_m2": -12.4, "asymmetry": 0.12, "Vzz_axis": "towards a neighbouring S"}}, "mean_isomer_shift_mm_per_s": 3.85}, "structure": {"cell": {"a": 13.469, "b": 4.192, "c": 13.818, "beta": 99.18}, "sites": [["Sn", "2a", 0, 0, 0], ["Sn", "4i", 0.1215, 0, 0.464], ["Sn", "4i", 0.2168, 0, 0.771], ["S", "4i", 0.2825, 0, 0.5994], ["Br", "4i", 0.1222, 0, 0.2001], ["Br", "4i", 0.3664, 0, 0.0577], ["Br", "4i", 0.4165, 0, 0.3442]], "relaxed_in": "r²SCAN+rVV10", "starting_structure": "a calculated one, made by putting other elements into a structure from the Materials Project or the Crystallography Open Database and relaxing it with the learned potential PET-OMat"}, "ground_state": {"method": "r²SCAN+rVV10", "program": "dft", "energy_above_hull_meV_per_atom": 12, "magnetic_order": "none"}, "notes_on_the_results": {"notes": ["By Löwdin's projections, Sn1's valence shell holds 1.96 s and 1.46 p electrons, of which the p orbital along the axis of Vzz holds 0.47 electrons, and the two across it 0.50 each on average; Sn2's valence shell holds 1.84 s and 1.65 p electrons, of which the p orbital along the axis of Vzz holds 0.67 electrons, and the two across it 0.49 each on average; Sn3's valence shell holds 1.93 s and 1.49 p electrons, of which the p orbital along the axis of Vzz holds 0.57 electrons, and the two across it 0.46 each on average. These counts move charge from anions to cations, so they compare only between sites with like neighbours, and to about 0.03 electron. In our tests an imbalance of under 0.2 electron followed the gradient poorly. In a few test crystals an s electron was worth about +3.6 mm/s of shift, and a p electron −0.4."]}, "run_times": {"this_property": ["r²SCAN+rVV10 single point with electric field gradients (13 atoms, 108 k-points): 11 s on 16 vCPUs (Intel Xeon).", "r²SCAN+rVV10 single point (13 atoms, 108 k-points): 9 s on 16 vCPUs (AMD EPYC).", "Together these used 5.3 vCPU-minutes."]}}